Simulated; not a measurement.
{"formula": "Pb7Bi4Se13", "space_group": "C2/m", "property": "Bader charges", "method": {"name": "r²SCAN+rVV10, with Bader's analysis of the density", "program": "our DFT code", "known_error": "In our tests on over 100 crystals, our DFT code's and VASP's mean charges of an element differed by 0.01 e in the median, and by about 0.3 e at most, in perchlorates, where our DFT code's match a calculation with all the electrons."}, "notes": ["Sites are numbered by element in the order of the structure's list, and are given only where an element's atoms differ by 0.05 e or more.", "A Bader charge is not an oxidation state: in a salt it's usually smaller, and in an alloy it also counts how the atoms share the space.", "Our own script averages the atoms' charges, and gives any maximum of the density on a bond between two like atoms of a non-metal or metalloid to those atoms.", "The values leave out spin–orbit coupling.", "The remaining notes are on the crystal's structure and ground state.", "The ground state's band edges weren't searched for again with spin–orbit coupling, so its gap with that may be too wide. The ground state's two gaps alone don't show whether spin–orbit coupling has inverted the bands.", "Without spin–orbit coupling, the gap in r²SCAN+rVV10 of a compound of Pb, Bi or Po can be far wider than the real one, as it is in PbTe and Bi₂Te₃.", "With spin–orbit coupling a gap in r²SCAN+rVV10 is usually too narrow, unless the bands are inverted, so it needn't be nearer the real one than the gap without."], "values": {"mean_charges_e": {"Pb": 0.95, "Bi": 1.14, "Se": -0.86}, "charges_of_unlike_sites_e": {"Pb1": 0.94, "Pb2": 0.92, "Pb3": 0.99, "Pb4": 0.95, "Se1": -0.93, "Se2": -0.83, "Se3": -0.86, "Se4": -0.82, "Se5": -0.91, "Se6": -0.91, "Se7": -0.81}, "mean_basin_volumes_Å3": {"Pb": 26.0, "Bi": 24.1, "Se": 32.3}}, "structure": {"cell": {"a": 14.072, "b": 4.229, "c": 23.654, "beta": 96.79}, "sites": [["Pb", "2a", 0, 0, 0], ["Pb", "4i", 0.1472, 0, 0.5414], ["Pb", "4i", 0.2611, 0, 0.2844], ["Pb", "4i", 0.4799, 0, 0.163], ["Bi", "4i", 0.2571, 0, 0.9138], ["Bi", "4i", 0.4407, 0, 0.6234], ["Se", "2d", 0, 0.5, 0.5], ["Se", "4i", 0.0784, 0, 0.6518], ["Se", "4i", 0.1207, 0, 0.1178], ["Se", "4i", 0.1514, 0, 0.8071], ["Se", "4i", 0.2082, 0, 0.408], ["Se", "4i", 0.3672, 0, 0.0402], ["Se", "4i", 0.3834, 0, 0.7314]], "relaxed_in": "r²SCAN+rVV10", "starting_structure": "a calculated one from the Materials Project"}, "ground_state": {"method": "r²SCAN+rVV10", "program": "our DFT code", "energy_above_hull_meV_per_atom": 6, "magnetic_order": "none"}, "run_times": {"this_property": ["Our DFT code, r²SCAN+rVV10 single point with Bader charges (24 atoms, 80 k-points): 46 s on 16 vCPUs (AMD EPYC)."]}}